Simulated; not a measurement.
{"formula": "LaYBiO2", "space_group": "I4mm", "property": "relaxed structure and formation energy", "method": {"name": "r²SCAN", "program": "dft", "known_error": "On oxides and halides in our tests, it missed measured formation enthalpies by 0.07 eV per atom and volumes by 1% on average. Its competing phases and elements may have used any of our builds. Put on one zero, their energies agreed within 0.13 meV per atom in nine of ten, but about one magnetic run in fifty ended in another state."}, "notes": ["A learned potential took the relaxation's first steps, and DFT finished it. No distortion of lower symmetry was looked for, except any that an order of spins or orbitals brings, so the crystal may be unstable against one.", "The values with spin–orbit coupling rest on a further run, with no atom moved. All the others leave it out.", "The hull is built from a list of measured and predicted phases of these elements, in the same method. Most of those were relaxed by a learned potential and then loosely by DFT, which in a few left the potential's cell as it was.", "In our tests the cohesive energies of 22 transition metals missed by 0.4 eV per atom on average, and a compound carries its elements' errors in proportion.", "Without spin–orbit coupling, which lowers free atoms of Tl, Pb, Bi and Po, the cohesive energy is too high.", "The states at the Fermi level are averaged over about 0.1 eV.", "Our list of phases has no other structure of this formula, so none was compared."], "structure": {"cell": {"a": 3.968, "c": 13.899}, "sites": [["La", "2a", 0, 0, 0], ["Y", "2a", 0, 0, 0.333], ["Bi", "2a", 0, 0, 0.671], ["O", "4b", 0, 0.5, 0.4087]], "relaxed_in": "r²SCAN", "before_relaxation": {"source": "a calculated one from the Open Quantum Materials Database", "space_group": "I4mm", "cell": {"a": 3.959, "c": 13.767}, "sites": [["La", "2a", 0, 0, 0], ["Y", "2a", 0, 0, 0.3311], ["Bi", "2a", 0, 0, 0.6702], ["O", "4b", 0, 0.5, 0.4087]]}}, "values": {"formation_energy_eV_per_atom": -2.916, "energy_above_hull_meV_per_atom": 20, "cohesive_energy_eV_per_atom": 6.12, "band_gap_eV": 0.0, "states_at_fermi_level_per_eV_per_atom": 0.14, "unenhanced_sommerfeld_coefficient_mJ_per_K2_per_mol_of_atoms": 0.33, "density_g_per_cm3": 7.11, "volume_Å3_per_atom": 21.88, "magnetic_order": "none", "formation_energy_with_spin_orbit_eV_per_atom": -2.921, "band_gap_with_spin_orbit_eV": 0.0, "states_at_fermi_level_with_spin_orbit_per_eV_per_atom": 0.15, "dimensions_of_bonding": 3, "is_polar": true, "nearest_neighbours_Å": {"Y–O": 2.25, "La–O": 2.36, "Y–Bi": 3.6}, "neighbours": {"La": "4 O at 2.36 Å, 4 Y at 3.64 Å, 4 Bi at 3.68 Å and 4 La at 3.97 Å", "Y": "4 O at 2.25 Å, 4 Bi at 3.60 Å and 4 La at 3.64 Å", "Bi": "4 Y at 3.60 Å and 4 La at 3.68 Å", "O": "2 Y at 2.25 Å and 2 La at 2.36 Å"}, "shortest_distances_of_other_pairs_Å": {"Y–Y": 3.97, "Bi–Bi": 3.97}, "lowest_mixture_of_other_formulas": [{"formula": "La2BiO2", "space_group": "I4/mmm", "share_of_atoms": 0.5, "formation_energy_eV_per_atom": -2.928, "structure_is_from": "the Materials Project"}, {"formula": "Y2BiO2", "space_group": "I4/mmm", "share_of_atoms": 0.5, "formation_energy_eV_per_atom": -2.944, "structure_is_from": "the Materials Project"}], "energy_above_that_mixture_meV_per_atom": 20}, "notes_on_the_results": {"notes": ["Through its 4 O, La shares edges with 4 Y, and corners with 4 La (La–O–La 115°). Through its 4 O, Y shares edges with 4 La, and corners with 4 Y (Y–O–Y 124°). That count leaves out Bi.", "The formation energy is relative to double hcp La, hcp Y (ferromagnetic in r²SCAN, unlike the real metal; the moments lower that metal by about 40 meV per Y atom), rhombohedral Bi and O₂ molecules.", "No lower state came from starting with parallel spins."]}, "run_times": {"relaxation_and_ground_state": ["The learned potential PET-MAD, first guess at the structure, which DFT may not use (5 atoms): 10 s on 4 vCPUs (Intel Xeon).", "r²SCAN single point, 5 runs (5 atoms): from 9 s (400 k-points, light settings) to 15 s (800 k-points) on 4 vCPUs (AMD EPYC), summing to 61 s.", "r²SCAN relaxation (5 atoms, 400 k-points, 6 steps): 21 s on 4 vCPUs (AMD EPYC).", "r²SCAN single point with band energies (5 atoms, 400 k-points, bands at 184 k-points): 16 s on 4 vCPUs (AMD EPYC).", "r²SCAN single point with density of states (5 atoms, 243 k-points, 1,944-point k-mesh for the density of states): 13 s on 4 vCPUs (AMD EPYC).", "r²SCAN+SOC single point with density of states (5 atoms, 243 k-points, 1,944-point k-mesh for the density of states): 18 s on 16 vCPUs (AMD EPYC).", "Together these used 13 vCPU-minutes."]}}